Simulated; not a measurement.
{"formula": "ScH2Br3", "space_group": "P6_3/mmc", "property": "effective masses", "method": {"name": "r²SCAN+rVV10 without spin–orbit coupling or phonons, as the bare bands' conductivity masses, averaged over each edge's carriers at 300 K", "program": "The DFT code and BoltzTraP2 26.3.1", "known_error": "In our tests against HSE06 with spin–orbit coupling, r²SCAN's mean masses were 8% off for the electrons of 12 semiconductors and 13% off for the holes of nine, which were mostly too light."}, "notes": ["A carrier's mass is the harmonic mean over directions.", "The distance to the next band is the least at one k-point, among the states within 0.1 eV of the edge.", "The remaining notes are on the crystal's structure and ground state.", "The gap of a halide in r²SCAN+rVV10 is typically 25 to 35% too narrow, by our tests."], "structure": {"cell": {"a": 7.414, "c": 6.611}, "sites": [["Sc", "2a", 0, 0, 0], ["H", "4f", "1/3", "2/3", 0.1937], ["Br", "6h", 0.8387, 0.6774, 0.25]], "relaxed_in": "r²SCAN+rVV10", "starting_structure": "a calculated one from the Alexandria database"}, "values": {"electron_mass_mₑ": 1.2, "electron_masses_by_direction_mₑ": {"in the ab plane": 2.7, "along c": 0.54}, "electron_density_of_states_mass_mₑ": 1.4, "effective_density_of_conduction_states_at_300_K_per_cm3": 4e+19, "conduction_bottom_at": "Γ", "distance_to_the_next_conduction_band_eV": 1.12, "hole_mass_mₑ": 1.7, "hole_masses_by_direction_mₑ": {"in the ab plane": 1.5, "along c": 2.4}, "hole_density_of_states_mass_mₑ": 1.7, "effective_density_of_valence_states_at_300_K_per_cm3": 5.4e+19, "valence_top_at": "Γ", "distance_to_the_next_valence_band_eV": 0.31}, "ground_state": {"method": "r²SCAN+rVV10", "program": "dft", "energy_above_hull_meV_per_atom": 55, "magnetic_order": "none"}, "run_times": {"this_property": ["r²SCAN+rVV10 single point with band energies (12 atoms, 36 k-points, bands at 28 k-points): 14 s on 4 vCPUs (Intel Xeon).", "r²SCAN+rVV10 single point with band energies, 4 runs (12 atoms, 36 k-points): from 7 s (bands at 132 k-points) to 20 s (bands at 320 k-points) on 16 vCPUs (Intel Xeon), summing to 54 s.", "BoltzTraP2, band interpolation and Boltzmann transport (12 atoms, 5 bands, 235 irreducible k-points): 4 s on 4 vCPUs (AMD EPYC).", "Together these used 16 vCPU-minutes."]}}